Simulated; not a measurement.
{"formula": "Cs3Tl2AgBr9", "space_group": "P-3m1", "property": "relaxed structure and formation energy", "method": {"name": "r²SCAN+rVV10", "program": "our DFT code"}, "notes": ["A learned potential took the relaxation's first steps, and DFT finished it. No distortion of lower symmetry was looked for, except any that an order of spins or orbitals brings, so the crystal may be unstable against one.", "The values with spin–orbit coupling rest on a further run, with no atom moved. All the others leave it out. In our tests on six compounds, our DFT code and VASP differed by 0.01 eV per atom on average in the coupling's effect on the formation energy.", "The hull is built from a list of measured and predicted phases of these elements, in the same method. Most of those were relaxed by a learned potential and then loosely by DFT, which in a few left the potential's cell as it was.", "In our tests the cohesive energies of 22 transition metals missed by 0.4 eV per atom on average, and a compound carries its elements' errors in proportion.", "Without spin–orbit coupling, which lowers free atoms of Tl, Pb, Bi and Po, the cohesive energy is too high.", "The states at the Fermi level are averaged over about 0.1 eV.", "A label such as Cs1 counts that element's sites, in the structure's order.", "The formation energy is relative to bcc Cs, hcp Tl, fcc Ag and solid Br₂.", "Our list of phases has no other structure of this formula, so none was compared."], "caution": "Some of these results are doubtful; see the notes after them.", "values": {"formation_energy_eV_per_atom": -1.247, "energy_above_hull_meV_per_atom": 0, "cohesive_energy_eV_per_atom": 2.82, "band_gap_eV": 0.0, "states_at_fermi_level_per_eV_per_atom": 0.09, "unenhanced_sommerfeld_coefficient_mJ_per_K2_per_mol_of_atoms": 0.21, "density_g_per_cm3": 5.2, "volume_Å3_per_atom": 34.79, "magnetic_order": "none", "formation_energy_with_spin_orbit_eV_per_atom": -1.233, "band_gap_with_spin_orbit_eV": 0.0, "states_at_fermi_level_with_spin_orbit_per_eV_per_atom": 0.09, "dimensions_of_bonding": 3, "is_polar": false, "nearest_neighbours_Å": {"Ag–Br": 2.74, "Tl–Br": 2.79, "Cs–Br": 3.93}, "neighbours": {"Cs1": "12 Br (6 at 3.93 and 6 at 3.95 Å) [CsBr₁₂ cuboctahedron]", "Cs2": "12 Br (3 at 3.93, 6 at 3.95 and 3 at 3.99 Å) [CsBr₁₂ cuboctahedron]", "Tl": "6 Br (3 at 2.79 and 3 at 2.85 Å) [TlBr₆ octahedron]", "Ag": "6 Br at 2.74 Å [AgBr₆ octahedron]", "Br1": "2 Tl at 2.85 Å (180° apart) and 4 Cs (2 at 3.95 and 2 at 3.99 Å)", "Br2": "1 Ag at 2.74 Å, 1 Tl at 2.79 Å (Ag–Br–Tl 177°) and 4 Cs (2 at 3.93 and 2 at 3.95 Å)"}, "lowest_mixture_of_other_formulas": [{"formula": "Cs2TlAgBr6", "space_group": "Fm-3m", "share_of_atoms": 0.667, "formation_energy_eV_per_atom": -1.218, "structure_is_from": "the Materials Project"}, {"formula": "Cs11Tl6Br29", "space_group": "C2", "share_of_atoms": 0.256, "formation_energy_eV_per_atom": -1.36, "structure_is_by_analogy": true}, {"formula": "TlBr", "space_group": "Pm-3m", "share_of_atoms": 0.067, "formation_energy_eV_per_atom": -0.954, "structure_is_from": "the Materials Project"}, {"formula": "CsBr", "space_group": "Pm-3m", "share_of_atoms": 0.011, "formation_energy_eV_per_atom": -2.06, "structure_is_from": "the Materials Project"}], "energy_above_that_mixture_meV_per_atom": -1}, "structure": {"cell": {"a": 7.89, "c": 9.678}, "sites": [["Cs", "1a", 0, 0, 0], ["Cs", "2d", "1/3", "2/3", 0.3383], ["Tl", "2d", "1/3", "2/3", 0.8223], ["Ag", "1b", 0, 0, 0.5], ["Br", "3e", 0.5, 0, 0], ["Br", "6i", 0.1625, 0.8375, 0.6651]], "relaxed_in": "r²SCAN+rVV10", "before_relaxation": {"source": "a calculated one from the Alexandria database", "space_group": "P-3m1", "cell": {"a": 8.071, "c": 9.9}, "sites": [["Cs", "1a", 0, 0, 0], ["Cs", "2d", "1/3", "2/3", 0.3378], ["Tl", "2d", "1/3", "2/3", 0.8217], ["Ag", "1b", 0, 0, 0.5], ["Br", "3e", 0.5, 0, 0], ["Br", "6i", 0.1624, 0.8376, 0.6646]]}}, "notes_on_the_results": {"notes": ["Through its 6 Br, Tl shares corners with 3 Tl (Tl–Br–Tl 180°) and 3 Ag. Through its 6 Br, Ag shares corners with 6 Tl. That count leaves out Cs.", "The relaxed crystal is itself among the listed phases, one from Alexandria.", "No lower state came from starting with parallel spins.", "In our runs, under 1% of the halogen-rich crystals that began from a measured structure were metals without moments. So the real crystal may distort, split its valences or take moments, and have a gap, though HSE06 seldom opened one in such a metal's own structure."], "on_the_method": {"known_error": "On compounds with a large volume per atom in our tests, it missed measured formation enthalpies by 0.06 eV per atom and volumes by 1.7% on average. Its competing phases and elements may have used any of our builds. Put on one zero, their energies agreed within 0.13 meV per atom in nine of ten, but about one magnetic run in fifty ended in another state."}}, "run_times": {"relaxation_and_ground_state": ["The learned potential PET-MAD, first guess at the structure, which DFT may not use (15 atoms): 20 s on 4 vCPUs (Intel Xeon).", "Our DFT code, r²SCAN+rVV10 single point, 4 runs (15 atoms): from 6 s to 23 s (both of those: 36 k-points, spin-polarised, light settings) on 4 vCPUs, summing to 56 s.", "Our DFT code, r²SCAN+rVV10 single point (15 atoms, 240 k-points): 15 s on 16 vCPUs (Intel Xeon).", "Our DFT code, r²SCAN+rVV10 relaxation (15 atoms, 100 k-points, 5 steps): 15 s on 16 vCPUs (Intel Xeon).", "Our DFT code, r²SCAN+rVV10 single point with band energies (15 atoms, 100 k-points, bands at 84 k-points): 33 s on 16 vCPUs (Intel Xeon).", "Our DFT code, r²SCAN+rVV10 single point with density of states (15 atoms, 36 k-points, 288-point k-mesh for the density of states): 12 s on 16 vCPUs (Intel Xeon).", "Our DFT code, r²SCAN+rVV10+SOC single point with density of states (15 atoms, 36 k-points, 288-point k-mesh for the density of states): 26 s on 16 vCPUs (Intel Xeon).", "Together these used 32 vCPU-minutes."]}}